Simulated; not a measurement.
{"formula": "Ca2Zn2In", "space_group": "Cmmm", "property": "Bader charges", "method": {"name": "r²SCAN, with Bader's analysis of the density", "program": "our DFT code", "known_error": "In our tests on over 100 crystals, our DFT code's and VASP's mean charges of an element differed by 0.01 e in the median, and by about 0.3 e at most, in perchlorates, where our DFT code's match a calculation with all the electrons."}, "notes": ["A Bader charge is not an oxidation state: in a salt it's usually smaller, and in an alloy it also counts how the atoms share the space.", "Our own script averages the atoms' charges, and gives any maximum of the density on a bond between two like atoms of a non-metal or metalloid to those atoms.", "Electrons between the atoms, as in an electride, count as an atom's unless the density has a maximum there."], "structure": {"cell": {"a": 4.433, "b": 14.193, "c": 3.824}, "sites": [["Ca", "4i", 0, 0.1248, 0], ["Zn", "4j", 0, 0.2962, 0.5], ["In", "2c", 0.5, 0, 0.5]], "relaxed_in": "r²SCAN", "starting_structure": "a calculated one from the Alexandria database"}, "values": {"mean_charges_e": {"Ca": 1.33, "Zn": -0.74, "In": -1.19}, "mean_basin_volumes_Å3": {"Ca": 15.2, "Zn": 25.0, "In": 40.0}}, "ground_state": {"method": "r²SCAN", "program": "our DFT code", "energy_above_hull_meV_per_atom": 28, "magnetic_order": "none"}, "run_times": {"this_property": ["Our DFT code, r²SCAN single point with Bader charges (5 atoms, 792 k-points): 17 s on 4 vCPUs (AMD EPYC)."]}}